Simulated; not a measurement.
{"formula": "Cu6MgOF11", "space_group": "P1", "property": "altermagnetism and spin splitting", "method": {"name": "r²SCAN+U (U = 3 eV on Cu)", "program": "dft", "known_error": "Its classing of a given order agreed with a second analysis for all 137 antiferromagnets in our tests, so it is as sure as the calculated order and structure."}, "notes": ["In the calculated order, spins are parallel out to 2.91 Å, and opposed in all of the Cu2–Cu6 pairs at 3.08 Å and in none of the Cu3–Cu4 pairs at 3.10 Å. An element's sites are numbered as they come in the structure. The real crystal's pattern can be another.", "The remaining notes are on the crystal's structure and ground state.", "In our tests on five chlorides and bromides, the gap in r²SCAN with a U was up to 1.5 eV too narrow. We have tested no fluoride, whose gap may be several eV too narrow.", "r²SCAN+U can choose the wrong magnetic order, or give one to a crystal that really has none."], "caution": "The crystal's structure or ground state is in some doubt; see the notes after the results.", "structure": {"cell": {"a": 5.453, "b": 5.649, "c": 7.588, "alpha": 95.45, "beta": 93.95, "gamma": 91.82}, "sites": [["Cu", "1a", 0, 0, 0], ["Cu", "1a", -0.0259, 0.626, 0.7069], ["Cu", "1a", 0.4302, 0.8621, 0.3481], ["Cu", "1a", 0.4789, 0.4955, 0.0227], ["Cu", "1a", 0.5643, 0.0018, 0.824], ["Cu", "1a", 0.9325, 0.3289, 0.3439], ["Mg", "1a", 0.4578, 0.4569, 0.537], ["O", "1a", 0.8733, 0.9234, 0.7739], ["F", "1a", 0.0876, 0.0509, 0.2527], ["F", "1a", 0.1214, 0.3478, 0.5775], ["F", "1a", 0.1962, 0.6368, 0.9245], ["F", "1a", 0.3026, 0.5395, 0.3004], ["F", "1a", 0.3241, 0.1779, 0.9498], ["F", "1a", 0.3633, 0.7999, 0.5929], ["F", "1a", 0.5768, 0.1623, 0.4254], ["F", "1a", 0.5858, 0.8153, 0.1281], ["F", "1a", 0.6315, 0.436, 0.7615], ["F", "1a", 0.77, 0.3556, 0.1176], ["F", "1a", 0.7749, 0.5973, 0.4578]], "relaxed_in": "r²SCAN+U (U = 3 eV on Cu)", "starting_structure": "a calculated one from the Materials Project"}, "values": {"is_altermagnet": false, "largest_spin_moment_within_a_sphere_μB": 0.79}, "ground_state": {"method": "r²SCAN+U", "program": "dft", "energy_above_hull_meV_per_atom": 107, "magnetic_order": "antiferromagnetic"}, "notes_on_the_results": {"notes": ["It isn't an altermagnet, since a translation takes one spin's atoms to the other's, which makes the two spins' bands the same at every k-point. None of the orders that were searched is one.", "The remaining notes are on the crystal's structure and ground state.", "The crystal's relaxation moved far from the starting structure.", "Another structure of this formula, one from the Materials Project in space group P1 too but with its atoms arranged differently, lies 22 meV per atom below the crystal."]}}